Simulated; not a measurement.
{"material": "amorphous SiO₂/largely crystalline HfO₂ with an oxide layer of 50% La and 50% Sc", "family": "dipole layers between amorphous silica and largely crystalline hafnia", "design": {"dopant": "La", "codopant": "Sc", "share": 50}, "added_cations_1e14_per_cm2": {"La": 3.63, "Sc": 3.63}, "method": "Learned potentials made this structure. NEP89 quenched the two films, and PET-MAD relaxed them, and then, with every mass set to 25 u, melted the middle of the stack at 5000 K, held it at 3200 K for 4.5 ps, cooled it to 1400 K in 9 ps and then to 100 K, and relaxed it. r²SCAN at 500 eV (PAW, Γ point, dipole correction) then relaxed it for up to 12 steps, towards 0.12 eV/Å. Atoms tagged 0 stayed where the potentials put them, and those tagged 2 moved as one body. The undoped stacks' and crystalline oxides' values were calculated beforehand in the DFT code, with the same PAW files. A threshold shift is the vacuum step of a blank, which is the same stack with a layer of HfO₂, less this stack's.", "check_against_measurements": "This method missed its check: for six elements, differences between mean shifts were 0.32 V off, where 0.25 was allowed and predicting no change gives 0.44. That supports a large change's direction, and not its size. The other quantities are unchecked. Measured with Sc alone, in other stacks: −0.05 V for a whole film of its oxide, with fixed charge taken out (Adachi et al., ECS Transactions 11(4), 157, 2007).", "limits": "There is no silicon channel, gate metal or fixed charge, and the layer was put at the interface by hand. The potentials have no explicit long-range electrostatics. PET-MAD's energies favour large dipoles more than r²SCAN's do, so it probably exaggerates differences between layers. The slab's free faces can set its gap. The melt's height is fixed by an assumed volume for each oxide, which the added thickness mostly repeats.", "note": "This is one small glass. Its step scatters from glass to glass by 0.6 to 1.2 V, depending on the layer, so only the mean of many is a prediction. A state's shares are as the DFT code divides it among the atoms, and another division would give other shares.", "zero_of_the_shifts": "The blank only adds HfO₂ to HfO₂, which should shift nothing, yet its vacuum step lies 0.26 ± 0.05 V from that of the stack with no layer, for an unknown cause. So the zero of these shifts is unsure by about that much, and those from the blank were mostly more negative than the measured ones.", "threshold_shift_of_all_cells_V": {"mean": -0.437, "standard_error": 0.065, "cells": 128, "mean_from_the_stack_with_no_layer": -0.172}, "r2SCAN": {"vacuum_step_hafnia_less_silica_eV": -0.207, "slab_gap_eV": 3.757, "highest_filled_state_shares": {"O": 0.95, "Si": 0.0, "Hf": 0.04, "Sc": 0.01, "La": 0.01}, "lowest_empty_state_shares": {"O": 0.19, "Si": 0.02, "Hf": 0.0, "Sc": 0.79, "La": 0.0}, "threshold_shift_V": -1.083, "largest_force_left_eV_per_angstrom": 0.08, "dopants": {"La": {"effective_coordination_number": 5.3, "oxygen_bond_angstrom": 2.421, "share_of_its_oxygens_on_Si": 0.29, "share_of_its_oxygens_on_Hf": 0.65}, "Sc": {"effective_coordination_number": 4.06, "oxygen_bond_angstrom": 2.03, "share_of_its_oxygens_on_Si": 0.36, "share_of_its_oxygens_on_Hf": 0.5}}, "Si_O_Si_bridges": 44, "oxygens_on_one_Si": 8, "O_O_bonds": 0}, "structure_from_the_learned_potentials": {"cell_angstrom": [10.5, 10.5, 29.0], "elements": "O Si O Si O O O Si Si Si Si O O O O O O O Si O O O O O O O O Si Si O O O Si Si Si Si O O O O O Si O Si Si O O Si O O O Si Si Si O O Si O O O O O O O O O O Si Si O O Si O O O Hf Hf O O O O Hf Hf O O Hf O O O Hf Hf O Hf O O O O O O Hf Hf Hf O Hf Hf O O O O O O O O O Hf Hf Hf O O O O Hf Hf O O O Hf O O Hf O Hf Hf O Hf O O O O Hf O O O O Sc O Sc La La O O O La O O Sc Sc O O La O O O O", "tags": "00011100100010000111001100100010110000110000111000011111110011111011111012211122112222122111112111222211121111111112222122222211112121212212222211111111111111111111", "positions_angstrom": [[5.39, 8.342, 5.746], [2.246, 3.444, 5.829], [2.34, 6.485, 7.814], [2.009, 8.566, 11.624], [9.039, 5.379, 10.592], [4.94, 3.475, 12.587], [1.194, 2.421, 5.112], [0.856, 8.887, 6.328], [7.562, 5.123, 9.915], [4.861, 2.137, 6.444], [2.404, 6.354, 6.184], [0.125, 1.775, 7.437], [9.746, 9.872, 10.244], [1.341, 10.381, 5.89], [5.27, 7.155, 8.061], [6.27, 3.005, 6.456], [5.158, 4.375, 8.304], [3.598, 3.825, 10.318], [1.059, 2.475, 11.334], [4.013, 7.97, 14.672], [3.773, 2.955, 5.537], [7.704, 4.504, 8.34], [5.63, 10.402, 11.86], [2.973, 5.065, 12.829], [3.962, 6.274, 5.816], [1.108, 8.76, 7.925], [1.41, 7.354, 12.441], [6.443, 4.4, 7.309], [5.823, 9.786, 6.359], [7.312, 9.922, 5.77], [7.538, 0.701, 10.135], [1.628, 7.661, 5.589], [5.548, 7.623, 14.28], [6.523, 3.535, 12.313], [0.986, 2.712, 8.417], [5.941, 8.342, 8.917], [6.418, 5.698, 6.317], [5.719, 9.681, 7.988], [1.142, 9.89, 11.944], [2.276, 8.258, 10.05], [4.353, 1.982, 7.995], [0.433, 1.247, 5.933], [5.031, 0.62, 5.886], [8.786, 10.09, 6.323], [10.106, 10.347, 11.778], [4.984, 8.506, 10.184], [5.865, 7.929, 12.619], [1.553, 7.498, 8.827], [9.752, 8.802, 6.06], [9.444, 0.815, 5.471], [1.853, 4.984, 5.494], [3.457, 3.8, 12.003], [0.061, 5.017, 10.201], [4.953, 8.959, 11.698], [10.347, 1.509, 11.912], [2.411, 2.5, 12.271], [6.343, 1.127, 11.106], [5.332, 2.004, 10.228], [0.121, 3.906, 9.064], [8.699, 10.322, 7.938], [7.498, 8.639, 9.492], [6.868, 6.489, 10.359], [1.528, 4.041, 16.545], [0.588, 6.445, 9.64], [1.451, 1.974, 9.805], [2.088, 3.343, 7.428], [0.656, 4.085, 11.411], [8.367, 10.022, 9.438], [4.593, 3.08, 9.227], [6.865, 3.959, 10.795], [6.978, 1.944, 12.376], [5.295, 6.881, 6.459], [3.466, 9.14, 18.069], [7.821, 0.521, 23.884], [7.493, 9.271, 22.071], [4.727, 5.82, 19.75], [7.343, 0.561, 18.456], [7.042, 0.551, 16.374], [10.262, 0.526, 23.833], [4.964, 9.278, 21.874], [8.431, 2.439, 18.459], [2.2, 7.572, 18.638], [1.131, 4.021, 22.359], [2.57, 4.02, 23.886], [5.011, 7.526, 23.833], [8.967, 5.771, 23.459], [0.888, 7.555, 20.254], [7.821, 4.021, 23.888], [2.244, 2.271, 22.072], [10.097, 2.079, 19.627], [7.431, 7.449, 18.392], [8.315, 6.892, 16.529], [7.024, 3.957, 18.254], [6.17, 0.408, 20.183], [2.571, 0.52, 23.886], [8.54, 5.208, 18.783], [1.101, 6.814, 15.287], [0.902, 0.512, 20.195], [7.493, 2.272, 22.072], [3.716, 5.77, 23.46], [3.716, 9.27, 23.459], [6.381, 4.023, 22.361], [0.526, 1.663, 17.915], [10.055, 5.868, 19.806], [9.985, 9.292, 19.659], [2.243, 9.271, 22.071], [0.724, 6.072, 18.2], [6.165, 7.533, 20.2], [3.298, 5.916, 18.211], [0.563, 3.975, 20.011], [3.009, 2.364, 18.415], [6.102, 4.035, 20.167], [5.864, 6.122, 14.647], [3.587, 7.578, 20.114], [4.538, 2.334, 19.785], [1.13, 0.521, 22.36], [8.967, 2.272, 23.461], [10.262, 4.027, 23.83], [10.216, 2.278, 21.875], [5.844, 2.173, 18.263], [7.822, 7.521, 23.885], [1.131, 7.521, 22.358], [8.966, 9.271, 23.46], [2.571, 7.52, 23.884], [10.215, 9.28, 21.874], [10.214, 5.78, 21.874], [4.81, 9.243, 19.777], [8.86, 0.462, 19.92], [8.594, 9.317, 17.991], [7.754, 5.539, 15.025], [2.243, 5.77, 22.071], [2.187, 0.451, 18.379], [6.38, 7.521, 22.36], [3.63, 0.439, 19.887], [6.38, 0.521, 22.359], [2.702, 0.59, 16.367], [7.494, 5.77, 22.073], [10.262, 7.526, 23.83], [0.903, 9.21, 18.22], [3.716, 2.27, 23.461], [4.966, 2.277, 21.877], [5.011, 4.025, 23.832], [5.012, 0.523, 23.832], [4.964, 5.78, 21.876], [7.959, 7.562, 11.893], [3.466, 8.977, 12.237], [2.464, 6.667, 13.928], [1.123, 2.046, 15.578], [4.762, 9.926, 16.193], [8.367, 6.943, 13.613], [6.466, 8.749, 15.01], [6.994, 4.003, 16.269], [8.771, 9.138, 15.396], [8.864, 7.564, 19.826], [6.064, 5.879, 18.196], [2.184, 4.209, 18.475], [0.193, 5.482, 16.285], [9.728, 0.828, 15.173], [3.572, 4.147, 20.051], [7.962, 2.245, 14.998], [9.434, 4.281, 15.272], [8.988, 9.56, 12.659], [6.076, 9.155, 18.144], [7.402, 4.174, 13.459]]}, "structure_after_r2SCAN": {"cell_angstrom": [10.5, 10.5, 29.0], "elements": "O Si O Si O O O Si Si Si Si O O O O O O O Si O O O O O O O O Si Si O O O Si Si Si Si O O O O O Si O Si Si O O Si O O O Si Si Si O O Si O O O O O O O O O O Si Si O O Si O O O Hf Hf O O O O Hf Hf O O Hf O O O Hf Hf O Hf O O O O O O Hf Hf Hf O Hf Hf O O O O O O O O O Hf Hf Hf O O O O Hf Hf O O O Hf O O Hf O Hf Hf O Hf O O O O Hf O O O O Sc O Sc La La O O O La O O Sc Sc O O La O O O O", "tags": "00011100100010000111001100100010110000110000111000011111110011111011111012211122112222122111112111222211121111111112222122222211112121212212222211111111111111111111", "positions_angstrom": [[5.39, 8.342, 5.746], [2.246, 3.444, 5.829], [2.34, 6.485, 7.814], [2.009, 8.548, 11.603], [9.0, 5.384, 10.557], [5.034, 3.556, 12.592], [1.194, 2.421, 5.112], [0.856, 8.887, 6.328], [7.524, 5.073, 9.882], [4.861, 2.137, 6.444], [2.404, 6.354, 6.184], [0.125, 1.775, 7.437], [9.78, 10.005, 10.185], [1.341, 10.381, 5.89], [5.27, 7.155, 8.061], [6.27, 3.005, 6.456], [5.158, 4.375, 8.304], [3.652, 3.88, 10.288], [1.148, 2.59, 11.324], [4.502, 7.861, 14.598], [3.773, 2.955, 5.537], [7.704, 4.504, 8.34], [5.491, 10.331, 11.93], [3.143, 5.288, 12.618], [3.962, 6.274, 5.816], [1.108, 8.76, 7.925], [1.28, 7.499, 12.524], [6.443, 4.4, 7.309], [5.823, 9.786, 6.359], [7.312, 9.922, 5.77], [7.402, 0.606, 10.122], [1.628, 7.661, 5.589], [5.982, 7.403, 14.157], [6.606, 3.464, 12.239], [0.986, 2.712, 8.417], [5.941, 8.342, 8.917], [6.418, 5.698, 6.317], [5.719, 9.681, 7.988], [1.316, 10.002, 11.757], [2.316, 8.188, 10.054], [4.353, 1.982, 7.995], [0.433, 1.247, 5.933], [5.031, 0.62, 5.886], [8.786, 10.09, 6.323], [10.248, 10.432, 11.709], [4.985, 8.528, 10.172], [6.079, 7.819, 12.477], [1.553, 7.498, 8.827], [9.752, 8.802, 6.06], [9.444, 0.815, 5.471], [1.853, 4.984, 5.494], [3.58, 3.928, 11.955], [0.038, 5.044, 10.177], [5.007, 8.807, 11.728], [10.439, 1.6, 11.872], [2.493, 2.65, 12.282], [6.215, 1.022, 11.114], [5.204, 1.922, 10.263], [0.121, 3.906, 9.064], [8.699, 10.322, 7.938], [7.535, 8.606, 9.478], [6.814, 6.44, 10.249], [2.082, 3.795, 16.074], [0.512, 6.487, 9.598], [1.53, 2.037, 9.807], [2.088, 3.343, 7.428], [0.702, 4.178, 11.387], [8.36, 10.029, 9.44], [4.606, 3.067, 9.229], [6.826, 3.857, 10.676], [6.911, 1.841, 12.334], [5.295, 6.881, 6.459], [4.155, 8.867, 17.616], [8.509, 0.17, 23.403], [8.181, 8.92, 21.589], [5.412, 5.493, 19.257], [8.079, 0.255, 18.049], [7.887, 0.293, 15.909], [10.95, 0.175, 23.352], [5.652, 8.927, 21.393], [9.118, 2.087, 18.046], [2.895, 7.243, 18.102], [1.819, 3.67, 21.878], [3.258, 3.669, 23.405], [5.699, 7.175, 23.351], [9.655, 5.42, 22.978], [1.582, 7.223, 19.763], [8.509, 3.67, 23.407], [2.932, 1.92, 21.59], [10.801, 1.751, 19.176], [8.073, 7.215, 17.948], [8.982, 6.61, 16.138], [7.741, 3.609, 17.813], [6.852, 0.095, 19.73], [3.259, 0.169, 23.404], [9.393, 4.716, 18.203], [1.63, 6.781, 15.28], [1.595, 0.168, 19.722], [8.181, 1.922, 21.591], [4.404, 5.42, 22.979], [4.404, 8.919, 22.978], [7.069, 3.672, 21.88], [1.22, 1.358, 17.465], [10.757, 5.501, 19.339], [10.692, 8.933, 19.203], [2.931, 8.92, 21.59], [1.473, 5.688, 17.801], [6.838, 7.224, 19.722], [4.034, 5.589, 17.691], [1.301, 3.616, 19.576], [3.726, 2.036, 17.893], [6.804, 3.672, 19.685], [6.308, 5.886, 14.414], [4.265, 7.241, 19.6], [5.232, 1.999, 19.298], [1.818, 0.17, 21.879], [9.655, 1.921, 22.98], [10.95, 3.676, 23.348], [10.904, 1.927, 21.394], [6.529, 1.791, 17.762], [8.51, 7.17, 23.404], [1.819, 7.17, 21.876], [9.654, 8.92, 22.979], [3.259, 7.169, 23.402], [10.903, 8.93, 21.393], [10.902, 5.429, 21.393], [5.467, 8.931, 19.318], [9.571, 0.114, 19.487], [9.29, 9.012, 17.559], [8.257, 5.323, 14.691], [2.931, 5.419, 21.59], [2.852, 0.128, 17.927], [7.068, 7.17, 21.878], [4.302, 0.133, 19.433], [7.068, 0.17, 21.878], [3.347, 0.264, 15.888], [8.182, 5.42, 21.592], [10.95, 7.175, 23.349], [1.586, 8.885, 17.756], [4.404, 1.919, 22.98], [5.654, 1.926, 21.396], [5.699, 3.674, 23.351], [5.7, 0.172, 23.35], [5.652, 5.429, 21.395], [8.108, 7.434, 11.647], [3.512, 8.647, 12.292], [2.779, 6.881, 13.778], [1.876, 1.778, 15.098], [5.503, 9.901, 15.856], [8.723, 6.79, 13.253], [7.025, 8.46, 14.793], [7.638, 3.672, 15.834], [9.424, 8.942, 15.041], [9.549, 7.182, 19.314], [6.832, 5.545, 17.77], [2.878, 3.893, 17.975], [0.7, 5.221, 15.951], [10.471, 0.595, 14.691], [4.276, 3.821, 19.548], [8.697, 2.024, 14.484], [9.983, 4.155, 14.737], [9.152, 9.644, 12.585], [6.776, 8.9, 17.712], [7.773, 4.036, 13.119]]}, "run_times": ["melt and quench of 2 cells with the learned potential PET-MAD, 64 runs (164 atoms): 2,180 to 5,998 s each on 4 vCPUs (AMD EPYC, Intel Xeon).", "r²SCAN relaxation, 128 runs (164 atoms): 141 to 934 s each on 16 vCPUs (AMD EPYC, Intel Xeon).", "HSE06 single point, 4 runs (164 atoms): 595 to 769 s each on 16 vCPUs (AMD EPYC, Intel Xeon)."]}